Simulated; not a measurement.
{"formula": "SrIr2CuGa4", "space_group": "R-3m", "property": "plasma frequency and Fermi velocity", "method": {"name": "r²SCAN", "program": "The DFT code and BoltzTraP2 26.3.1", "known_error": "In our tests on 28 metals, its plasma frequencies missed the measured ones by 13% in the median and were mostly too high, most of all in the magnets Fe and FeSn, at 1.7 and 2.6 times the measured."}, "notes": ["BoltzTraP2 interpolated the bands from 438 irreducible k-points. The sums over the Fermi surface are at 300 K, without spin–orbit coupling. The plasma frequency is Drude's, unscreened. All electrons are taken to have one mean free path λ, which isn't calculated. Correlations that make electrons heavier are left out."], "values": {"plasma_frequency_eV": 4.89, "rms_fermi_velocity_1e5_m_per_s": 5.41, "resistivity_times_mean_free_path_1e-16_ohm_m2": 14.4, "lowest_plasma_frequency_eV": 2.26, "highest_plasma_frequency_eV": 5.77, "resistivity_times_mean_free_path_along_best_axis_1e-16_ohm_m2": 10.9, "resistivity_times_mean_free_path_along_worst_axis_1e-16_ohm_m2": 41.9}, "structure": {"cell": {"a": 4.238, "c": 27.689}, "sites": [["Sr", "3a", 0, 0, 0], ["Ir", "6c", 0, 0, 0.2249], ["Cu", "3b", 0, 0, 0.5], ["Ga", "6c", 0, 0, 0.1322], ["Ga", "6c", 0, 0, 0.4076]], "relaxed_in": "r²SCAN", "starting_structure": "a calculated one from the Alexandria database"}, "ground_state": {"method": "r²SCAN", "program": "dft", "energy_above_hull_meV_per_atom": 103, "magnetic_order": "none"}, "notes_on_the_results": {"notes": ["The plasma frequency is 5.77 eV in the ab plane and 2.26 along c, with a root mean square of 4.89. On their own k-mesh, these sums have 0.56 states per eV and atom at the Fermi level.", "The resistivity times λ is 10.9 × 10⁻¹⁶ Ω m² in the ab plane and 41.9 along c, with a harmonic mean of 14.4."]}, "run_times": {"this_property": ["r²SCAN single point with band energies (8 atoms, 392 k-points, bands at 66 k-points): 38 s on 4 vCPUs (Intel Xeon).", "r²SCAN single point with band energies, 4 runs (8 atoms, 392 k-points): from 9 s (bands at 169 k-points) to 12 s (bands at 320 k-points) on 16 vCPUs, summing to 40 s.", "BoltzTraP2, band interpolation and Boltzmann transport, 3 runs (8 atoms, 5 bands): from 7 s (169 irreducible k-points) to 8 s (438 irreducible k-points) on 4 vCPUs (AMD EPYC), summing to 23 s.", "Together these used 15 vCPU-minutes."]}}